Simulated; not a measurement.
{"formula": "PbAcO2I", "space_group": "P2_1/m", "property": "electric field gradients and quadrupole couplings", "method": {"name": "r²SCAN+rVV10", "program": "dft", "known_error": "In our tests on 74 crystals, 83 quadrupole couplings of various elements lay typically 10% from the measured ones, and within 25% four times in five, though small ones can be far off."}, "notes": ["The gradients are for atoms at rest. Vzz is the tensor's principal value of largest size. A coupling is the size of eQVzz/h, for the isotope's tabulated quadrupole moment Q (Stone, IAEA, INDC(NDS)-0833, 2021). A site's number counts its element's sites in the structure's order.", "Spin–orbit coupling is left out, which can move the gradients at and beside Pb and I. In our tests it moved some heavy elements' by next to nothing, and Bi's in Bi₂Se₃ by over half.", "We haven't compared a gradient at Pb and Ac with measurement, so the known error doesn't cover it.", "The remaining notes are on the crystal's structure and ground state.", "The gap in r²SCAN+rVV10 is typically 20 to 30% too narrow, by our tests.", "With spin–orbit coupling a gap in r²SCAN+rVV10 is usually too narrow, so it needn't be nearer the real one than the gap without."], "caution": "Some of these results are doubtful; see the notes after them.", "structure": {"cell": {"a": 7.786, "b": 4.296, "c": 8.392, "beta": 106.35}, "sites": [["Pb", "2e", 0.1481, 0.25, 0.416], ["Ac", "2e", 0.1635, 0.25, 0.9164], ["O", "2e", 0.0061, 0.25, 0.6239], ["O", "2e", 0.9849, 0.25, 0.118], ["I", "2e", 0.5499, 0.25, 0.7825]], "relaxed_in": "r²SCAN+rVV10", "starting_structure": "a calculated one from the Alexandria database"}, "values": {"sites": {"Pb": {"Vzz_1e21_V_per_m2": -20.0, "asymmetry": 0.16}, "Ac": {"Vzz_1e21_V_per_m2": 17.1, "asymmetry": 0.27}, "O1": {"Vzz_1e21_V_per_m2": -3.14, "asymmetry": 0.34, "isotope": "17O", "quadrupole_coupling_size_MHz": 1.95, "highest_NQR_line_MHz": 0.571}, "O2": {"Vzz_1e21_V_per_m2": 2.65, "asymmetry": 0.5, "isotope": "17O", "quadrupole_coupling_size_MHz": 1.64, "highest_NQR_line_MHz": 0.47}, "I": {"Vzz_1e21_V_per_m2": -5.52, "asymmetry": 0.99, "isotope": "127I", "quadrupole_coupling_size_MHz": 91.8, "highest_NQR_line_MHz": 24.3}}}, "ground_state": {"method": "r²SCAN+rVV10", "program": "dft", "energy_above_hull_meV_per_atom": 47, "magnetic_order": "none"}, "notes_on_the_results": {"notes": ["By Löwdin's projections, I's p orbital along the axis of Vzz holds 1.80 electrons, and the two across it 1.75 each on average. These counts move charge from anions to cations, so they compare only between sites with like neighbours, and to about 0.03 electron. In our tests an imbalance of under 0.2 electron followed the gradient poorly.", "Where the asymmetry is near 1, Vzz's sign and axis say little."]}, "run_times": {"this_property": ["r²SCAN+rVV10 single point with electric field gradients (10 atoms, 144 k-points): 16 s on 16 vCPUs (Intel Xeon).", "r²SCAN+rVV10 single point (10 atoms, 144 k-points): 24 s on 16 vCPUs (Intel Xeon).", "Together these used 11 vCPU-minutes."]}}